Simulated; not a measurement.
{"formula": "V2O5", "space_group": "P2_1/m", "property": "core-level shift in X-ray photoemission", "of": {"line": "O 1s", "reference": "IrO₂, in space group 136"}, "method": {"name": "r²SCAN without spin–orbit coupling, with a core electron taken out of one atom in a supercell of 56 atoms, and the valence electrons relaxed (ΔSCF). Our own script subtracts the reference crystal's result", "program": "VASP 6.6.1, with our DFT code and pydefect 0.10.1 for a charged supercell's images", "known_error": "In our tests on 16 lines of oxides with a gap, 11 shifts were 0.4 to 1.5 eV above the measured ones, by 1.1 on average, and the others, which were Ti's and those of the narrow-gap Bi₂O₂Se, were up to 0.8 below them."}, "notes": ["The hole leaves the supercell charged. The screening part includes a correction of +0.41 eV for its periodic images, with the electrons' permittivity of 4.4 to 7.4 that our DFT code gives in r²SCAN.", "Counted from the valence band's top, as the known error's measurements of such crystals are too, a shift tells as much of that top as of the atom's charge. Counted from the Fermi level, as most spectra are, the line would lie higher by up to that top's real distance from the conduction band. The top is r²SCAN's, whose error differs between kinds of state, so a small shift between two crystals with unlike tops may be the functional's.", "The sites of O are numbered as the structure lists them, and a value without a site is the mean over its atoms.", "A positive shift is a higher binding energy than the reference's. The initial-state part is from the level's depth in the ground state, and the screening part is positive where the hole is screened less well than in the reference. Satellites, vibrations and surfaces are left out.", "The level's depth is from the crystal's own cell, and the screening part from two runs of the supercell with the same settings, with the hole and without. There the hole's atom is a species of its own, and the others may have softer PAW files.", "The reference was calculated at its measured structure.", "The remaining notes are on the crystal's structure and ground state.", "The measured crystal that matches it was made under high pressure, and may be only metastable at normal pressure.", "A real form can lie above another if it is made at high pressure or temperature. DFT can also misrank two forms, as r²SCAN puts rutile above anatase, and hcp Co above bcc.", "The gap in r²SCAN+rVV10 is typically 20 to 30% too narrow, by our tests."], "caution": "The crystal's structure or ground state is in some doubt; see the notes after the results.", "values": {"binding_energy_from_the_valence_band_top_eV": 527.82, "binding_energy_shift_eV": -2.18, "initial_state_part_eV": -2.96, "screening_part_eV": 0.78, "binding_energy_from_the_valence_band_top_by_site_eV": {"O1": 527.64, "O2": 527.64, "O3": 528.05, "O4": 528.01, "O5": 527.74}, "binding_energy_shift_by_site_eV": {"O1": -2.36, "O2": -2.36, "O3": -1.95, "O4": -1.99, "O5": -2.26}, "initial_state_part_by_site_eV": {"O1": -3.04, "O2": -3.11, "O3": -2.69, "O4": -2.79, "O5": -3.17}, "screening_part_by_site_eV": {"O1": 0.68, "O2": 0.75, "O3": 0.74, "O4": 0.79, "O5": 0.91}, "counted_from": "the valence band's top", "reference_counted_from": "the Fermi level"}, "structure": {"cell": {"a": 6.261, "b": 3.537, "c": 7.043, "beta": 90.46}, "sites": [["V", "2e", 0.1953, 0.25, 0.4002], ["V", "2e", 0.742, 0.25, 0.2181], ["O", "2e", 0.0369, 0.25, 0.1983], ["O", "2e", 0.261, 0.25, 0.6958], ["O", "2e", 0.4397, 0.25, 0.3242], ["O", "2e", 0.6765, 0.25, 0.0038], ["O", "2e", 0.8542, 0.25, 0.5325]], "relaxed_in": "r²SCAN+rVV10", "starting_structure": "a measured one from the Crystallography Open Database"}, "ground_state": {"method": "r²SCAN+rVV10", "program": "our DFT code", "energy_above_hull_meV_per_atom": 16, "magnetic_order": "none"}, "notes_on_the_results": {"notes": ["The remaining notes are on the crystal's structure and ground state.", "The crystal lies 16 meV per atom above another structure of this formula, one from our own calculations in space group P4/n."]}, "run_times": {"this_property": ["Our DFT code, r²SCAN DFPT permittivity and Born charges with their ground state (14 atoms, 108 k-points, further k-points of its own for the field's response): 14 s on 16 vCPUs (AMD EPYC).", "pydefect, image-charge correction: 2 s on 4 vCPUs (AMD EPYC).", "Its runs, timed or not, include those on its reference."]}}